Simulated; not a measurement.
{"material": "amorphous SiO₂/largely crystalline HfO₂ with an oxide layer of Sn, at 10.9×10¹⁴ cations/cm²", "family": "thinner and thicker dipole layers between amorphous silica and largely crystalline hafnia", "design": {"dopant": "Sn", "codopant": null, "share": 50, "cations": 12}, "added_cations_1e14_per_cm2": {"Sn": 10.88}, "method": "Learned potentials made this structure. NEP89 quenched the two films, and PET-MAD relaxed them, and then, with every mass set to 25 u, melted the middle of the stack at 5000 K, held it at 3200 K for 4.5 ps, cooled it to 1400 K in 9 ps and then to 100 K, and relaxed it. r²SCAN at 500 eV (PAW, Γ point, dipole correction) then relaxed it for up to 12 steps, towards 0.12 eV/Å. Atoms tagged 0 stayed where the potentials put them, and those tagged 2 moved as one body. The undoped stacks' and crystalline oxides' values were calculated beforehand in the DFT code, with the same PAW files. A threshold shift is the vacuum step of a blank, which is the same stack with a layer of HfO₂, less this stack's. The blank's layer has as many cations as this one. What HSE06 adds to the blank is taken from a blank with eight. No cell was tested for whether bonds still join the silica to the hafnia.", "check_against_measurements": "At this dose the method failed its check. With La, Al and Y, mean shifts from the blank were 0.37 V off, where predicting no shift gives 0.29, though the three came out in the measured order. From the stack with no layer, which wasn't the check's zero, they were 0.20 V off. The measured values were interpolated or scaled from other doses, and the other elements and quantities are unchecked at this one. No measured shift was compared for Sn.", "limits": "There is no silicon channel, gate metal or fixed charge, and the layer was put at the interface by hand. The potentials have no explicit long-range electrostatics. PET-MAD's energies favour large dipoles more than r²SCAN's do, so it probably exaggerates differences between layers. The slab's free faces can set its gap. The melt's height is fixed by an assumed volume for each oxide, which the added thickness mostly repeats.", "note": "This is one small glass. Its step scatters from glass to glass by 0.6 to 1.2 V, depending on the layer, so only the mean of many is a prediction. A state's shares are as the DFT code divides it among the atoms, and another division would give other shares.", "zero_of_the_shifts": "The blank only adds HfO₂ to HfO₂, which should shift nothing, yet its vacuum step lies 0.41 ± 0.05 V from that of the stack with no layer, for an unknown cause. So the zero of these shifts is unsure by about that much, and those from the blank were mostly more negative than the measured ones.", "threshold_shift_of_all_cells_V": {"mean": 0.073, "standard_error": 0.07, "cells": 122, "mean_from_the_stack_with_no_layer": 0.473}, "r2SCAN": {"vacuum_step_hafnia_less_silica_eV": -0.805, "slab_gap_eV": 2.099, "highest_filled_state_shares": {"O": 0.96, "Si": 0.0, "Hf": 0.03, "Sn": 0.01}, "lowest_empty_state_shares": {"O": 0.59, "Si": 0.02, "Hf": 0.02, "Sn": 0.37}, "threshold_shift_V": -0.48, "largest_force_left_eV_per_angstrom": 0.115, "dopants": {"Sn": {"effective_coordination_number": 5.28, "oxygen_bond_angstrom": 2.051, "share_of_its_oxygens_on_Si": 0.14, "share_of_its_oxygens_on_Hf": 0.62}}, "Si_O_Si_bridges": 45, "oxygens_on_one_Si": 6, "O_O_bonds": 0}, "structure_from_the_learned_potentials": {"cell_angstrom": [10.5, 10.5, 31.0], "elements": "O O Si Si Si Si O Si O O O Si O O O O O O O O Si Si Si Si O O O O O O O Si O O O O O O Si O Si O O O Si Si Si Si O O Si Si Si O O O Si O O O O O O Si Si Si O O O O O O Hf O O O Hf O Hf O O Hf Hf O Hf O O O O Hf O Hf Hf O O O O O O O O O O O O O O O O Hf O O Hf Hf O Hf O O O O Hf Hf Hf O Hf Hf Hf Hf O O O O O O Hf O O O O Hf Hf O O Hf Sn Sn O Sn O O O O O O O Sn O O Sn O O Sn Sn O O O O O O Sn Sn Sn O O Sn O Sn O O O", "tags": "010000111110011101010010010000100010011011011011111011111011000100110000112111222221222122211122112221212111111212222112121212211211222112112121111111111111111111111111111111111111", "positions_angstrom": [[1.488, 1.186, 7.036], [3.62, 1.188, 10.329], [5.208, 3.607, 6.38], [2.001, 6.512, 8.601], [0.108, 1.765, 7.731], [2.524, 10.424, 6.81], [6.621, 1.779, 11.697], [7.904, 0.774, 11.852], [0.496, 0.566, 17.001], [3.553, 9.824, 12.273], [5.186, 4.388, 12.216], [10.142, 4.735, 8.031], [2.964, 9.984, 8.329], [8.98, 7.543, 9.91], [4.859, 9.417, 10.15], [8.528, 8.159, 13.335], [0.076, 7.246, 5.237], [9.455, 5.473, 13.791], [6.92, 10.474, 6.249], [5.714, 3.616, 16.1], [5.449, 0.636, 6.583], [6.545, 5.991, 6.522], [4.296, 5.637, 11.563], [3.738, 6.014, 6.245], [5.057, 3.62, 7.997], [6.593, 3.844, 10.111], [7.717, 6.801, 5.766], [5.443, 2.107, 5.903], [2.614, 6.814, 5.413], [1.752, 9.341, 5.879], [2.06, 7.142, 10.105], [5.653, 4.68, 9.06], [9.348, 0.839, 7.222], [1.266, 7.563, 7.605], [6.042, 9.14, 12.726], [9.539, 5.99, 7.21], [3.376, 6.123, 7.83], [4.618, 7.238, 11.802], [9.173, 6.019, 10.467], [9.103, 8.836, 6.352], [4.778, 8.873, 11.704], [0.31, 1.807, 9.325], [10.342, 3.314, 7.25], [9.325, 1.437, 11.438], [6.452, 3.438, 11.683], [9.23, 7.217, 6.166], [2.934, 0.766, 11.786], [7.338, 9.204, 13.7], [4.529, 5.386, 9.976], [9.143, 4.822, 9.35], [0.056, 0.805, 10.569], [4.172, 0.146, 9.208], [1.523, 6.508, 11.541], [8.008, 5.945, 11.588], [0.098, 5.819, 11.214], [1.201, 7.492, 12.812], [7.962, 5.337, 13.096], [7.96, 9.428, 8.446], [1.342, 0.614, 11.494], [7.785, 9.908, 10.958], [6.523, 4.466, 5.954], [3.907, 4.44, 5.817], [3.986, 0.092, 6.063], [8.698, 9.134, 9.842], [1.427, 7.761, 5.988], [8.323, 10.082, 7.02], [7.62, 3.778, 12.78], [2.717, 5.467, 11.947], [5.176, 6.732, 6.055], [1.083, 5.178, 8.641], [6.45, 5.825, 8.173], [5.37, 0.556, 8.202], [7.626, 1.404, 21.623], [2.254, 5.659, 21.976], [7.511, 4.245, 23.941], [4.14, 5.617, 19.998], [5.729, 9.37, 20.299], [5.839, 3.52, 18.629], [7.512, 8.026, 25.32], [0.516, 6.779, 23.738], [4.011, 4.251, 23.95], [5.762, 5.361, 24.224], [4.009, 8.029, 25.326], [9.196, 8.092, 21.589], [5.762, 0.117, 24.233], [0.511, 4.25, 23.95], [9.261, 1.48, 25.713], [7.291, 0.155, 20.068], [2.26, 1.485, 25.72], [4.011, 2.781, 25.344], [5.761, 1.482, 25.71], [0.521, 7.112, 21.541], [7.487, 6.879, 21.575], [6.028, 2.647, 21.432], [2.261, 9.177, 25.757], [2.261, 3.929, 25.763], [0.433, 6.324, 15.666], [8.803, 3.131, 18.813], [9.258, 3.925, 25.762], [0.514, 9.504, 23.94], [4.004, 1.532, 23.757], [2.829, 3.307, 18.305], [2.26, 6.734, 25.704], [5.791, 0.265, 22.134], [7.51, 1.527, 23.755], [0.719, 3.194, 20.254], [0.488, 8.674, 19.972], [9.12, 2.836, 21.677], [1.597, 0.94, 19.717], [7.01, 10.041, 17.066], [7.353, 8.076, 19.951], [3.999, 6.78, 23.74], [0.302, 1.994, 18.459], [0.513, 8.027, 25.325], [5.763, 9.173, 25.752], [2.261, 0.123, 24.238], [7.511, 9.5, 23.934], [5.641, 6.755, 17.024], [8.258, 4.29, 16.061], [4.009, 9.504, 23.94], [2.365, 4.573, 19.772], [0.511, 2.78, 25.345], [4.101, 1.545, 21.658], [9.262, 6.73, 25.692], [0.38, 1.458, 21.482], [9.261, 5.361, 24.224], [2.261, 5.367, 24.229], [3.921, 6.922, 21.614], [5.675, 8.033, 21.821], [5.764, 3.927, 25.763], [10.346, 9.061, 15.352], [3.946, 8.108, 19.817], [5.759, 6.733, 25.691], [0.513, 1.532, 23.758], [7.511, 2.778, 25.341], [9.322, 5.63, 22.079], [9.315, 0.266, 22.171], [9.26, 9.17, 25.75], [5.525, 9.212, 18.134], [9.401, 4.372, 20.413], [9.263, 0.117, 24.233], [4.102, 0.184, 20.19], [7.509, 6.774, 23.736], [7.481, 2.93, 17.297], [4.071, 7.764, 17.764], [2.432, 5.981, 15.776], [0.496, 5.719, 20.001], [10.171, 4.284, 15.47], [5.676, 5.533, 22.108], [2.64, 9.319, 17.97], [3.306, 1.617, 16.035], [1.716, 4.215, 14.903], [4.01, 5.643, 14.692], [2.794, 6.095, 17.751], [10.147, 9.865, 9.941], [5.764, 5.512, 15.534], [0.322, 3.463, 17.149], [8.323, 1.244, 16.338], [9.884, 0.639, 15.232], [3.114, 1.963, 12.859], [1.437, 0.322, 14.566], [2.331, 9.59, 20.01], [10.194, 7.444, 14.115], [9.69, 0.862, 19.834], [2.294, 8.258, 21.677], [7.5, 5.224, 20.273], [10.444, 2.431, 14.478], [6.023, 1.336, 17.355], [6.874, 6.059, 14.031], [1.764, 9.639, 16.202], [4.423, 2.602, 17.363], [2.134, 2.254, 14.554], [8.067, 0.226, 13.425], [2.918, 8.029, 15.8], [9.038, 9.372, 19.857], [8.62, 9.411, 17.91], [5.626, 4.312, 20.449], [6.964, 9.235, 15.258], [2.224, 0.634, 22.123], [3.555, 3.29, 20.907]]}, "structure_after_r2SCAN": {"cell_angstrom": [10.5, 10.5, 31.0], "elements": "O O Si Si Si Si O Si O O O Si O O O O O O O O Si Si Si Si O O O O O O O Si O O O O O O Si O Si O O O Si Si Si Si O O Si Si Si O O O Si O O O O O O Si Si Si O O O O O O Hf O O O Hf O Hf O O Hf Hf O Hf O O O O Hf O Hf Hf O O O O O O O O O O O O O O O O Hf O O Hf Hf O Hf O O O O Hf Hf Hf O Hf Hf Hf Hf O O O O O O Hf O O O O Hf Hf O O Hf Sn Sn O Sn O O O O O O O Sn O O Sn O O Sn Sn O O O O O O Sn Sn Sn O O Sn O Sn O O O", "tags": "010000111110011101010010010000100010011011011011111011111011000100110000112111222221222122211122112221212111111212222112121212211211222112112121111111111111111111111111111111111111", "positions_angstrom": [[1.488, 1.186, 7.036], [3.636, 1.204, 10.307], [5.208, 3.607, 6.38], [2.001, 6.512, 8.601], [0.108, 1.765, 7.731], [2.524, 10.424, 6.81], [6.562, 1.725, 11.677], [7.86, 0.748, 11.801], [0.418, 0.59, 16.639], [3.499, 9.825, 12.236], [5.107, 4.32, 12.179], [10.142, 4.735, 8.031], [2.964, 9.984, 8.329], [8.947, 7.522, 9.877], [4.817, 9.388, 10.127], [8.469, 8.1, 13.138], [0.076, 7.246, 5.237], [9.353, 5.455, 13.671], [6.92, 10.474, 6.249], [5.453, 3.45, 15.712], [5.449, 0.636, 6.583], [6.545, 5.991, 6.522], [4.23, 5.596, 11.554], [3.738, 6.014, 6.245], [5.057, 3.62, 7.997], [6.563, 3.794, 10.093], [7.717, 6.801, 5.766], [5.443, 2.107, 5.903], [2.614, 6.814, 5.413], [1.752, 9.341, 5.879], [2.028, 7.149, 10.098], [5.653, 4.68, 9.06], [9.348, 0.839, 7.222], [1.266, 7.563, 7.605], [5.977, 9.117, 12.651], [9.539, 5.99, 7.21], [3.376, 6.123, 7.83], [4.497, 7.212, 11.804], [9.121, 5.994, 10.416], [9.103, 8.836, 6.352], [4.693, 8.839, 11.67], [0.276, 1.806, 9.321], [10.342, 3.314, 7.25], [9.281, 1.419, 11.413], [6.376, 3.382, 11.655], [9.23, 7.217, 6.166], [2.913, 0.773, 11.734], [7.285, 9.11, 13.586], [4.542, 5.402, 9.97], [9.113, 4.789, 9.315], [0.022, 0.795, 10.549], [4.172, 0.146, 9.208], [1.477, 6.457, 11.496], [7.913, 5.884, 11.48], [0.036, 5.808, 11.174], [1.19, 7.396, 12.802], [7.864, 5.312, 12.999], [7.96, 9.428, 8.446], [1.326, 0.632, 11.435], [7.743, 9.883, 10.925], [6.523, 4.466, 5.954], [3.907, 4.44, 5.817], [3.986, 0.092, 6.063], [8.68, 9.11, 9.833], [1.427, 7.761, 5.988], [8.323, 10.082, 7.02], [7.538, 3.74, 12.744], [2.639, 5.365, 11.836], [5.176, 6.732, 6.055], [1.083, 5.178, 8.641], [6.45, 5.825, 8.173], [5.37, 0.556, 8.202], [7.536, 1.258, 21.129], [2.119, 5.468, 21.534], [7.388, 4.047, 23.517], [4.004, 5.498, 19.588], [5.582, 9.241, 19.954], [5.69, 3.371, 18.251], [7.388, 7.828, 24.896], [0.393, 6.581, 23.314], [3.888, 4.052, 23.526], [5.638, 5.163, 23.8], [3.886, 7.83, 24.901], [9.077, 7.902, 21.214], [5.638, -0.081, 23.808], [0.388, 4.051, 23.526], [9.138, 1.282, 25.288], [7.095, 0.066, 19.493], [2.137, 1.286, 25.296], [3.888, 2.582, 24.92], [5.638, 1.284, 25.286], [0.412, 6.956, 21.162], [7.343, 6.718, 21.186], [5.922, 2.498, 21.003], [2.138, 8.979, 25.332], [2.138, 3.731, 25.339], [0.311, 6.281, 15.531], [8.599, 2.961, 18.482], [9.134, 3.727, 25.338], [0.391, 9.305, 23.516], [3.88, 1.333, 23.333], [2.735, 3.232, 17.901], [2.136, 6.536, 25.279], [5.705, 0.097, 21.683], [7.386, 1.329, 23.331], [0.576, 3.079, 19.897], [0.392, 8.593, 19.694], [8.993, 2.697, 21.305], [1.383, 0.833, 19.33], [6.979, 9.938, 16.934], [7.229, 7.997, 19.623], [3.876, 6.581, 23.315], [0.056, 1.893, 18.131], [0.39, 7.829, 24.901], [5.64, 8.975, 25.328], [2.138, -0.075, 23.814], [7.388, 9.302, 23.51], [5.45, 6.57, 16.804], [8.067, 4.217, 15.806], [3.886, 9.306, 23.516], [2.202, 4.468, 19.373], [0.388, 2.582, 24.92], [4.028, 1.432, 21.249], [9.139, 6.532, 25.268], [0.25, 1.332, 21.106], [9.138, 5.162, 23.8], [2.138, 5.169, 23.805], [3.789, 6.769, 21.224], [5.54, 7.858, 21.448], [5.641, 3.728, 25.338], [10.294, 9.042, 15.155], [3.815, 8.032, 19.492], [5.636, 6.534, 25.266], [0.39, 1.334, 23.333], [7.388, 2.58, 24.916], [9.187, 5.463, 21.678], [9.167, 0.073, 21.743], [9.137, 8.972, 25.326], [5.406, 9.07, 17.791], [9.264, 4.252, 20.033], [9.139, -0.081, 23.809], [3.982, 0.129, 19.75], [7.386, 6.575, 23.312], [7.284, 2.813, 16.974], [3.916, 7.699, 17.444], [2.313, 5.997, 15.457], [0.342, 5.606, 19.596], [10.03, 4.269, 15.331], [5.551, 5.359, 21.698], [2.505, 9.266, 17.679], [3.044, 1.321, 15.79], [1.592, 4.164, 14.72], [3.886, 5.642, 14.367], [2.63, 6.068, 17.423], [10.126, 9.839, 9.959], [5.593, 5.38, 15.29], [0.189, 3.554, 17.029], [8.257, 1.141, 16.175], [9.726, 0.541, 14.937], [3.093, 1.992, 12.777], [1.251, 0.292, 14.174], [2.206, 9.53, 19.724], [10.104, 7.419, 14.01], [9.465, 0.777, 19.517], [2.176, 8.079, 21.34], [7.355, 5.099, 19.859], [10.264, 2.415, 14.338], [5.857, 1.188, 16.962], [6.757, 6.063, 13.881], [1.811, 9.778, 15.88], [4.26, 2.384, 17.034], [1.918, 2.215, 14.344], [8.048, 0.159, 13.368], [2.844, 8.056, 15.479], [8.948, 9.227, 19.556], [8.643, 9.21, 17.611], [5.47, 4.179, 20.046], [6.949, 9.112, 15.138], [2.116, 0.417, 21.67], [3.454, 3.158, 20.492]]}, "run_times": ["melt and quench of 2 cells with the learned potential PET-MAD, 64 runs (180 atoms): 2,368 to 6,278 s each on 4 vCPUs (AMD EPYC, Intel Xeon).", "r²SCAN relaxation, 126 runs (180 atoms): 95 to 953 s each on 16 vCPUs (AMD EPYC, Intel Xeon).", "HSE06 single point, 4 runs (180 atoms): 495 to 912 s each on 16 vCPUs (AMD EPYC, Intel Xeon)."]}